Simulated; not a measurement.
{"material": "amorphous Sn₆₉In₂₃Al₈ oxide", "family": "amorphous oxide semiconductors", "design": {"base": "Sn", "second": "Al", "second_percent": 8, "third": "In", "third_percent": 23, "fourth": null, "fourth_percent": 0}, "nominal_atomic_percent": {"Al": 2.81, "In": 8.08, "O": 64.85, "Sn": 24.25}, "method": "One cell of this glass, which learned potentials quenched from the melt and DFT then relaxed. One cell's values scatter about the glass's. Springs kept the hot anions from pairing. So fast a quench leaves more disorder than a real glass has, and the composition may really crystallise or unmix. VASP then calculated the cells in r²SCAN+rVV10 at one k-point, without spin. A cell counts as relaxed if no force is over 0.15 eV/Å. A learned potential proposes how the ions follow a strain or a field, and directions in which it slides are pinned. That can leave one cell's modulus a fifth too high. The moduli are Voigt's averages, an upper bound. Neighbours are counted within 1.32 times the cation's usual distance to its three nearest anions, and their means are over the cations. The mean bond length averages each kind of bond's median. The formation energy is from the elements' crystals and molecules, whose runs had their own cutoff and k-meshes, with no correction. The electrons' responses are plain r²SCAN's. ε∞ is from our DFT code, by perturbation theory on a 3×3×3 mesh, with the cells as VASP had relaxed them. The ions' part of κ is VASP's, with Born charges from a finite field at one k-point. The spectrum is VASP's, of independent electrons on a 3×3×3 mesh, with the empty bands raised by HSE06's shift. Tauc's line is fitted where α is 30,000 to 200,000 per cm, and no gap is given where it ends well below the cells' lowest transitions. The index is at 633 nm, from our DFT code's ε∞, with that spectrum's dispersion.", "check_against_measurements": {"summary": "Against measurements on dense films and bulk glasses of oxides and oxynitrides, this method's mean error, and its root-mean-square error in a change, were: density 1% low and 5% (45 cases); Young's modulus 18% low and 21% (29 cases); index 1% high and 3% (34 cases); dielectric constant κ 3% low and 37% (76 cases); Tauc gap 13% low and 23% (31 cases, and 1 with no value). Over amorphous materials of all sorts, they were 1% high and 2% for 50 bond lengths, and 1% high and 13% for 53 coordination numbers. No formation energy or thermal conductivity was compared. Those cases had ε∞ from VASP's finite field at one k-point, so the index and κ with our DFT code's ε∞ haven't been compared with measurements.", "properties": {"density": {"bar": "met", "least_change_taken_as_resolved": "12%"}, "Young's modulus": {"bar": "missed, with an error in a change of 21% (23% among films), against a bar of 11% and 64% for predicting no change", "least_change_taken_as_resolved": "26%"}, "refractive index": {"bar": "missed, with an error in a change of 4.1% among films, against a bar of 3.5% and 19% for predicting no change", "least_change_taken_as_resolved": "7%"}, "dielectric constant κ": {"bar": "missed, with an error in a change of 37% (45% among films), against a bar of 15% and 90% for predicting no change", "least_change_taken_as_resolved": "57%"}, "mean bond length": {"bar": "missed, with an error in a change of 2.7% among films, against a bar of 2% and 22% for predicting no change", "least_change_taken_as_resolved": "4%"}, "mean coordination number": {"bar": "missed, with an error in a change of 13% (15% among films), against a bar of 10% and 69% for predicting no change", "least_change_taken_as_resolved": "17%"}}}, "atoms_in_the_cell": {"Al": 4, "In": 8, "O": 66, "Sn": 24}, "density_g_per_cm3": 6.523, "youngs_modulus_gpa": 124.402, "mean_coordination": 5.833, "mean_bond_length_angstrom": 2.073, "formation_energy_ev_per_atom": -1.895, "static_dielectric_constant": 16.541, "refractive_index": 2.132, "bulk_modulus_gpa": 131.754, "shear_modulus_gpa": 46.328, "electronic_dielectric_constant": 4.308, "hse06_gap_between_levels_at_gamma_ev": 2.265, "failures": [], "structure_from_the_learned_potential": {"cubic_cell_side_angstrom": 10.822, "positions_angstrom": {"Al": [[7.975, 8.819, 6.669], [8.538, 2.21, 8.181], [0.617, 2.926, 1.864], [7.319, 9.098, 3.406]], "In": [[2.444, 8.156, 0.639], [5.989, 10.392, 8.399], [9.099, 5.326, 7.278], [6.277, 8.682, 0.518], [4.571, 8.386, 5.67], [6.024, 3.93, 9.781], [10.16, 8.775, 4.557], [4.187, 6.779, 8.654]], "O": [[8.989, 3.347, 6.921], [7.074, 5.622, 10.624], [3.01, 5.213, 7.522], [7.944, 9.587, 8.406], [0.762, 1.08, 1.85], [8.12, 8.023, 4.74], [6.476, 10.238, 1.887], [9.013, 9.347, 2.596], [2.866, 9.894, 10.279], [4.233, 2.869, 10.796], [8.285, 8.207, 10.606], [1.589, 5.326, 4.842], [0.209, 3.489, 3.469], [8.992, 5.862, 1.685], [10.441, 7.215, 3.136], [2.435, 1.57, 9.318], [0.34, 5.993, 7.61], [6.636, 3.315, 5.423], [1.113, 7.856, 5.211], [9.494, 5.579, 9.544], [8.039, 3.108, 9.553], [8.552, 1.517, 2.376], [6.249, 9.306, 6.57], [4.203, 4.021, 4.773], [1.839, 4.427, 10.008], [3.559, 7.07, 4.214], [2.329, 7.371, 9.486], [10.319, 3.375, 0.649], [0.366, 2.586, 5.771], [7.022, 10.681, 4.263], [4.926, 4.961, 2.12], [2.494, 6.228, 1.752], [3.951, 10.544, 7.734], [4.505, 7.893, 1.206], [1.517, 10.785, 6.815], [8.466, 7.303, 7.468], [6.905, 3.31, 0.926], [5.511, 8.768, 3.795], [8.041, 4.008, 3.356], [9.405, 9.801, 6.203], [4.912, 3.373, 8.048], [5.072, 6.592, 6.711], [4.386, 5.328, 10.106], [5.799, 8.085, 9.325], [9.377, 5.4, 5.162], [7.082, 1.292, 7.607], [2.307, 3.377, 2.035], [9.853, 0.984, 8.186], [2.744, 2.667, 6.661], [7.083, 7.554, 2.329], [6.888, 5.186, 7.943], [8.922, 1.48, 5.145], [3.582, 0.191, 1.946], [8.517, 0.423, 10.779], [0.24, 10.664, 4.277], [10.503, 9.621, 0.423], [5.67, 1.872, 2.723], [1.702, 8.851, 2.486], [5.602, 0.408, 10.396], [0.252, 9.075, 8.617], [5.045, 1.084, 5.319], [3.401, 10.072, 4.624], [2.573, 1.545, 4.258], [0.454, 7.096, 0.396], [2.975, 8.113, 7.157], [6.275, 5.783, 4.193]], "Sn": [[3.244, 0.795, 6.125], [0.685, 6.043, 9.584], [3.632, 0.92, 10.795], [9.493, 3.384, 4.781], [1.864, 6.499, 6.468], [10.54, 0.689, 6.201], [6.986, 1.322, 1.114], [5.07, 0.026, 3.466], [5.918, 3.768, 3.472], [3.337, 4.56, 0.847], [9.762, 0.21, 1.651], [2.147, 9.595, 8.39], [8.657, 4.339, 0.32], [9.646, 7.777, 1.263], [8.25, 6.098, 3.612], [2.044, 3.393, 4.707], [9.564, 10.098, 9.403], [2.943, 3.375, 8.571], [5.37, 4.618, 6.461], [1.661, 6.937, 3.441], [6.997, 1.299, 5.632], [1.925, 10.753, 3.18], [5.068, 6.887, 2.869], [7.515, 6.878, 9.166]]}}, "structure_relaxed_by_dft": {"cubic_cell_side_angstrom": 10.787, "positions_angstrom": {"Al": [[7.952, 8.791, 6.633], [8.521, 2.201, 8.177], [0.627, 2.918, 1.836], [7.303, 9.081, 3.392]], "In": [[2.426, 8.132, 0.637], [5.966, 10.353, 8.378], [9.068, 5.312, 7.25], [6.248, 8.682, 0.5], [4.554, 8.355, 5.647], [5.997, 3.915, 9.766], [10.133, 8.762, 4.532], [4.174, 6.753, 8.627]], "O": [[8.986, 3.33, 6.916], [7.036, 5.611, 10.615], [2.987, 5.187, 7.496], [7.917, 9.559, 8.374], [0.797, 1.088, 1.814], [8.094, 8.004, 4.731], [6.473, 10.208, 1.885], [8.992, 9.33, 2.581], [2.833, 9.864, 10.25], [4.22, 2.842, 0.012], [8.267, 8.199, 10.562], [1.573, 5.307, 4.816], [0.187, 3.496, 3.418], [8.981, 5.83, 1.678], [10.389, 7.176, 3.135], [2.395, 1.567, 9.308], [0.336, 5.963, 7.594], [6.607, 3.298, 5.409], [1.104, 7.84, 5.195], [9.455, 5.564, 9.532], [8.006, 3.083, 9.554], [8.549, 1.537, 2.379], [6.228, 9.293, 6.538], [4.183, 4.01, 4.731], [1.82, 4.388, 9.993], [3.541, 7.044, 4.18], [2.316, 7.329, 9.458], [10.313, 3.35, 0.597], [0.386, 2.579, 5.712], [7.009, 10.653, 4.245], [4.915, 4.953, 2.101], [2.464, 6.196, 1.734], [3.932, 10.524, 7.728], [4.484, 7.888, 1.204], [1.499, 10.744, 6.789], [8.43, 7.281, 7.445], [6.882, 3.313, 0.964], [5.499, 8.737, 3.771], [8.019, 3.997, 3.346], [9.38, 9.777, 6.183], [4.88, 3.34, 8.03], [5.048, 6.557, 6.676], [4.364, 5.3, 10.076], [5.775, 8.067, 9.286], [9.363, 5.384, 5.145], [7.065, 1.288, 7.602], [2.315, 3.377, 2.097], [9.838, 0.98, 8.177], [2.726, 2.656, 6.625], [7.088, 7.536, 2.308], [6.859, 5.159, 7.929], [8.889, 1.477, 5.129], [3.574, 0.168, 1.939], [8.496, 0.431, 10.753], [0.223, 10.651, 4.23], [10.501, 9.608, 0.418], [5.638, 1.862, 2.711], [1.674, 8.812, 2.484], [5.578, 0.401, 10.368], [0.248, 9.018, 8.594], [5.025, 1.076, 5.304], [3.382, 10.022, 4.612], [2.57, 1.525, 4.231], [0.443, 7.084, 0.4], [2.959, 8.092, 7.133], [6.266, 5.774, 4.179]], "Sn": [[3.228, 0.789, 6.106], [0.677, 6.009, 9.57], [3.61, 0.909, 10.769], [9.472, 3.37, 4.753], [1.845, 6.477, 6.446], [10.505, 0.701, 6.18], [6.977, 1.322, 1.12], [5.054, 0.023, 3.457], [5.912, 3.756, 3.44], [3.324, 4.537, 0.854], [9.756, 0.226, 1.652], [2.133, 9.562, 8.361], [8.635, 4.319, 0.334], [9.605, 7.76, 1.262], [8.241, 6.086, 3.604], [2.06, 3.386, 4.62], [9.531, 10.053, 9.381], [2.902, 3.355, 8.526], [5.342, 4.588, 6.437], [1.641, 6.902, 3.426], [6.972, 1.287, 5.629], [1.922, 10.706, 3.167], [5.062, 6.869, 2.85], [7.491, 6.846, 9.146]]}}, "run_times": ["r²SCAN response to a field in our DFT code, 4 runs (97 to 102 atoms): 27 to 30 s each on one H100."]}